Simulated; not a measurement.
{"formula": "GaBi", "space_group": "P4/nmm", "property": "one free layer's structure and bands, and the energy to peel it off the crystal", "method": {"name": "r²SCAN+rVV10", "program": "dft", "known_error": "In our tests its exfoliation energies lay within the wide scatter of measurements for three crystals and 35% under the one measurement for a fourth, and of gapless layers only graphene has been compared, whose work function it put 0.3 eV too low."}, "notes": ["The layer's values leave out spin–orbit coupling.", "The layer was relaxed with about 14 Å of vacuum between its images, keeping its symmetry, and wasn't tested for distortions or unstable vibrations. Its cell is converged to about 0.3% by its stress, with any steps made between relaxations in fixed cells.", "The space group and the ground state are the bulk crystal's, as are the sizes of the errors in the later notes, though their warnings about the method hold for the layer too."], "caution": "Some of these results are doubtful; see the notes after them.", "values": {"exfoliation_energy_meV_per_Å2": 31.6, "exfoliation_energy_meV_per_atom": 83, "layer_band_gap_eV": 0.0, "layer_states_at_fermi_level_per_eV_per_atom": 0.32, "layer_work_function_eV": 3.91, "layer_magnetic_order": "none", "layer_thickness_between_outermost_nuclei_Å": 6.74, "layer_strain_when_freed_percent": {"least": 0.3, "greatest": 0.5}, "layer_spacing_in_the_crystal_Å": 10.27, "shortest_contact_between_layers_Å": 4.11}, "structure": {"free_layer": {"layer_group_in_its_standard_setting": "p4/nmm", "cell": {"a": 3.25, "b": 3.25, "gamma": 90.0}, "columns": ["element", "x", "y", "height_Å"], "atoms": [["Ga", 0.0, 0.0, -0.661], ["Ga", 0.5, 0.5, 0.661], ["Bi", 0.0, 0.0, -3.369], ["Bi", 0.5, 0.5, 3.369]], "relaxed_in": "r²SCAN+rVV10"}, "bulk_crystal": {"origin_choice": 2, "cell": {"a": 3.237, "c": 10.265}, "sites": [["Ga", "2c", 0.25, 0.25, 0.0672], ["Bi", "2c", 0.25, 0.25, 0.3338]], "relaxed_in": "r²SCAN+rVV10", "starting_structure": "a calculated one from the Alexandria database"}}, "ground_state": {"method": "r²SCAN+rVV10", "program": "dft", "energy_above_hull_meV_per_atom": 74, "magnetic_order": "none"}, "notes_on_the_results": {"notes": ["The shortest contact between the crystal's layers is Bi–Bi, which may be partly a chemical bond, unlike those in the van der Waals crystals of our tests.", "The remaining notes are on the crystal's structure and ground state.", "The crystal's relaxation began in space group P2_1/m with 4 atoms in the primitive cell, and ended within 0.03 Å of the higher symmetry of space group P4/nmm.", "Another structure of this formula, one from the Materials Project in space group F-43m, lies 69 meV per atom below the crystal."]}, "run_times": {"this_property": ["r²SCAN+rVV10 single point, 2 runs (4 atoms, 2,023 k-points): 14 to 15 s each on 16 vCPUs (AMD EPYC).", "r²SCAN+rVV10 single point, 2 runs (4 atoms, 289 k-points, cell with vacuum): 13 to 16 s each on 4 vCPUs (AMD EPYC).", "r²SCAN+rVV10 relaxation in a fixed cell, 3 runs (4 atoms, 289 k-points, cell with vacuum): from 13 s to 14 s (both of those: 4 steps) on 4 vCPUs (AMD EPYC), summing to 40 s.", "r²SCAN+rVV10 single point with band energies (4 atoms, 289 k-points, bands at 120 k-points, cell with vacuum): 17 s on 4 vCPUs (AMD EPYC).", "Together these used 13 vCPU-minutes."]}}